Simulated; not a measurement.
{"formula": "Zn3Se2S", "space_group": "Cc", "property": "point defect", "of": {"defect": "interstitial H"}, "method": {"name": "r²SCAN supercell at one k-point, searched from several starting structures in PBEsol, corrected for its size, and set against HSE06's band edges", "program": "VASP 6.6.1, with our DFT code for the band edges and the permittivity, and pydefect 0.10.1 for the correction", "known_error": "Hydrogen's levels were 0.07 eV from measured ones on average in eight semiconductors; formation energies were 0.5 eV off for Schottky and Frenkel pairs, nearly all in halides, and a like calculation of neutral oxygen vacancies was 0.8 eV off."}, "notes": ["Charges from +1 to −1 were calculated, in a supercell of 48 atoms whose images lie 10.4 Å apart. There, at one mean-value k-point, away from Γ, VASP relaxed eleven defect structures with PBEsol, and then, with r²SCAN, the best at each charge that the defect held. A relaxation stops, often at its first step in the second functional, once it is predicted to gain under 4 meV more in the first or 8 meV in the second, and that gain is counted. One that runs out of steps may have up to 50 meV left. The size correction (after Kumagai and Oba) uses a static permittivity of 9.2.", "H₂ is taken as no richer than at 1000 K and 1 bar, and all else is at 0 K. Steam and hydrogen's other gaseous compounds are counted only as solids at 0 K, so in a crystal that hydrogen reduces easily the true formation energy is higher.", "Only its likeliest places were calculated, so a lower one may have been missed. Only the nearest neighbours are listed, so longer bonds may be left out. HSE06 often makes so wide a gap too narrow, by a few tenths of an eV or, in the widest, by over 2 eV, so levels may lie further from one edge or both than is given, and one just inside the true gap may be missed. The edges' error also passes into the formation energies of charged states, and of those with a shallow or localised carrier.", "The remaining notes are on the crystal's structure and ground state.", "The gap in r²SCAN is typically 20 to 30% too narrow, by our tests."], "values": {"host_band_gap_eV": 2.67, "stable_charges": [1, -1], "transition_levels": [{"charges": "+1/-1", "above_valence_band_eV": 1.74, "below_conduction_band_eV": 0.93}], "formation_energy_with_fermi_level_at_valence_band_top_eV": {"+1": 0.69, "-1": 4.17}, "formation_energy_with_fermi_level_in_mid_gap_eV": 2.02, "growth_for_these_energies": {"favours_the_defect": "most", "chemical_potentials_from_elements_at_0_K_eV": {"H": -0.71}, "in_equilibrium_with": ["H₂ gas at 1000 K and 1 bar"]}}, "structure": {"cell": {"a": 6.825, "b": 11.823, "c": 6.822, "beta": 109.44}, "sites": [["Zn", "4a", 0, 0.0775, 0], ["Zn", "4a", 0.0034, 0.2432, 0.513], ["Zn", "4a", 0.0186, 0.4165, 0.0135], ["Se", "4a", 0.3817, 0.084, 0.1335], ["Se", "4a", 0.3826, 0.2521, 0.6334], ["S", "4a", 0.3823, 0.4187, 0.1342]], "relaxed_in": "r²SCAN", "starting_structure": "a calculated one from the Alexandria database"}, "ground_state": {"method": "r²SCAN", "program": "our DFT code", "energy_above_hull_meV_per_atom": 5, "magnetic_order": "none"}, "notes_on_the_results": {"notes": ["Aligned by the mean electrostatic potential, HSE06's valence-band top lies 0.36 eV below r²SCAN's, and its conduction-band bottom 0.21 eV above r²SCAN's, whose gap is 2.10 eV with the supercell's settings. Unless it is said below, a deep level stays put while those edges move, so its depth changes by that edge's shift.", "The level (+1/−1) takes more than one electron at once (negative U), and there the charge 0 lies 0.44 eV higher with its electron self-trapped (and its self-interaction taken out).", "At a charge of +1, it has 1 S at 1.36 Å, and one Zn atom has moved 0.8 Å away from it. At a charge of −1, it has 2 Zn at 1.69 to 1.74 Å.", "The following capture's numbers are only for information, and aren't settled, since one of its two states is never stable. At a charge of 0 the defect can capture a hole from the valence-band top, which frees 2.18 eV. The atoms then move, by 3.9 amu^½ Å in mass-weighted distance, and give 1.11 eV to phonons, so the emission peaks at 1.07 eV. Of that relaxation, 0.11 eV is the correction for the cell's size, mostly for the ions' polarisation beyond it. The motion and its forces are only those within the cell. By the forces that set off that motion, the phonons' mean energy is 142 meV, and so the Huang–Rhys factor is 7.8. That makes the band 0.93 eV wide at half its height in the cold, and 0.94 eV at 300 K. The two states' parabolas cross 0.26 eV up, which is the classical barrier to capture without light. Any error in HSE06's gap passes into these energies. This capture is at the level (+1/0), 2.18 eV above the valence-band top and 0.49 eV below the conduction-band bottom. That isn't among the levels above, since the state at a charge of 0 misses being stable by 0.44 eV where it comes nearest. In that state the electron traps itself. 34% of its orbital is on one S, with 22% on one Zn and 13% on one H nearby. The S's bond to H, of 1.36 Å, lengthens by 0.30 Å, and its 3 bonds to Zn, of 2.41 Å, shorten by 0.09 Å. The S moves 0.24 Å relative to those neighbours.", "With the Fermi level at the valence-band top, the formation energy is 2.87 eV at a charge of 0. By these runs that charge is never stable."]}, "run_times": {"this_property": ["Our DFT code, r²SCAN single point (12 atoms, 36 k-points): 8 s on 4 vCPUs (AMD EPYC 9R45).", "Our DFT code, HSE06 single point with band energies (12 atoms, 36 k-points, bands at 1 k-point): 87 s on 16 vCPUs (AMD EPYC).", "Our DFT code, r²SCAN single point with band energies (12 atoms, 80 k-points, bands at 4 k-points): 19 s on 4 vCPUs (Intel Xeon).", "Our DFT code, r²SCAN DFPT Γ-point phonons, permittivity and Born charges with their ground state (12 atoms, 4×4×4 k-mesh, 6×6×6 k-mesh for the density and further k-points of its own for the field's response): 2.6 min on 16 vCPUs (AMD EPYC).", "pydefect, finite-size charge corrections, 15 runs: 2 to 3 s each on 4 vCPUs (AMD EPYC), summing to 33 s.", "Its runs, timed or not, include those on the perfect crystal, and any on an element, but not those behind its hull of competing phases."]}}